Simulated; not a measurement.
{"formula": "Cu2TiS3", "space_group": "C2/m", "property": "refractive index and optical absorption", "method": {"name": "r²SCAN by independent particles, moved to HSE06's gap, without excitons, local fields, phonons or spin–orbit coupling", "program": "dft", "known_error": "In our tests on 54 crystals with direct gaps over 1.2 eV, it missed the refractive index measured below the gap by 3% on average, while Abbe numbers were about a quarter too high, and absorption near the edge was often only half the measured."}, "notes": ["The onsets share the error of HSE06's gap. In our tests on nine compounds of Cu with an early transition metal, HSE06 was usually too wide, by 0.3 eV on average, and in two such oxides of Ag it was within 0.25.", "Coordinates of k are in the reciprocal axes of the conventional cell.", "The remaining notes are on the crystal's structure and ground state.", "r²SCAN puts Cu's and Ag's filled d levels too high, so such a compound's gap is typically 0.6 to 1.1 eV too narrow, and can close."], "caution": "Some of these results are doubtful; see the notes after them.", "values": {"refractive_index_at_long_wavelengths": 3.34, "electronic_permittivity": 11.1, "refractive_index_at_589_nm": 3.98, "refractive_index_at_589_nm_by_polarisation": {"along b": 3.76, "at 24° from a": 3.96, "at 20° from c": 4.22}, "birefringence_at_long_wavelengths": 0.254, "birefringence_at_589_nm": 0.463, "abbe_number": null, "onset_of_direct_absorption_at_1_per_μm_eV": 1.31, "onset_above_band_gap_eV": 0.28, "onset_of_direct_absorption_at_10_per_μm_eV": 1.54, "direct_absorption_at_589_nm_per_μm": 17, "efficiency_of_an_ideal_solar_cell_0.5_μm_thick_by_direct_absorption_percent": 24.1}, "structure": {"cell": {"a": 17.871, "b": 3.605, "c": 6.39, "beta": 93.38}, "sites": [["Cu", "4i", 0.0383, 0, 0.1761], ["Cu", "4i", 0.2952, 0, 0.5455], ["Ti", "4i", 0.3513, 0, 0.946], ["S", "4i", 0.0917, 0, 0.8541], ["S", "4i", 0.2424, 0, 0.2132], ["S", "4i", 0.4179, 0, 0.6464]], "relaxed_in": "r²SCAN", "starting_structure": "a calculated one from the Alexandria database"}, "ground_state": {"method": "r²SCAN", "program": "dft", "energy_above_hull_meV_per_atom": 20, "magnetic_order": "none"}, "notes_on_the_results": {"notes": ["Every transition is moved up by 0.76 eV, which makes the least direct gap 1.26 eV, as in HSE06. The band gap in HSE06 is 1.03 eV, and without phonons nothing is absorbed between the two.", "The transition across r²SCAN's least direct gap, at the zone-boundary point k = (0, 0, 0.5), is forbidden or nearly so: its Kane energy 2|p|²/m is under 0.01 eV. The first transition at that point whose mean Kane energy is 1 eV or more lies 2.80 eV higher.", "Some polarisation reaches 1 per μm at 1.30 eV, and at 1.44 eV all of them do, a spread of 0.15 eV. The first polarisation lies along b and the last at 30° from c, 90° apart.", "Up to 8 eV, the mean ε₂, smoothed, has peaks of 13 at 2.8 eV, 8.9 at 3.8 eV and 7.1 at 6.8 eV.", "Light of 589 nm lies above the direct gap, so the index there is the real part of a complex one, which we haven't tested and which can change fast with the wavelength. The mean index rises by 0.0437 from 656 to 486 nm, for an Abbe number of 68.3, which doesn't count, since the crystal absorbs at or near those wavelengths.", "Sunlight (AM1.5G) offers 46.5 mA/cm² above the band gap of 1.03 eV, of which a film 500 nm thick on a mirror, with no reflection at its front, absorbs 35.7 by direct transitions. With only the radiative loss of a perfect absorber with that gap, a film's efficiency would be 24.1%. That is as uncertain as the absorption near the edge.", "The shift exceeds the gap that it corrects, so the strength of the absorption near the edge is uncertain."]}, "run_times": {"this_property": ["HSE06 single point with band energies (12 atoms, 100 k-points, bands at 6 k-points): 43 s on 16 vCPUs (AMD EPYC).", "r²SCAN single point with independent-particle optics, 2 runs (12 atoms, 160 k-points): 28 s (1 k-point for the optics, 27 empty bands) and 11 min (52 empty bands) on 4 vCPUs (AMD EPYC).", "Together these used 56 vCPU-minutes."]}}